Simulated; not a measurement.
{"formula": "BaO2", "space_group": "I4/mmm", "property": "the electronic and static permittivities, Born charges and optical vibrations at Γ", "method": {"name": "the dielectric response, starting from the crystal as relaxed in B3LYP", "program": "our DFT code", "run_in": "B3LYP", "as_run": ["Our DFT code calculated the response to a field and the vibrations at Γ by perturbation theory in B3LYP, for the relaxed crystal."], "by_quantity": ["birefringence: B3LYP, of the electrons alone, at long wavelengths; in size", "refractive index: B3LYP, of the electrons alone, at long wavelengths"], "in_general": "Perturbation theory gives the electronic permittivity and, except in most magnets, the Born charges. Where it can't take the ground state's functional, another stands in. Harmonic vibrations give the ions' part. Against measurements, r²SCAN's electronic permittivity was typically 5% off (HSE06's 2%), at worst 31% high or 66% low, and the top frequency 3%. Across 120 crystals, r²SCAN's static permittivity was typically 4% off below 20, and 21% above. Our DFT code gives the electrons' response and force constants. A repeat uses VASP. Our own scripts take slopes where runs give only forces or Berry phases, impose symmetry and sum rules, find the modes, and apply Gonze and Lee's formulas."}, "notes": ["Our DFT code calculated the response to a field and the vibrations at Γ by perturbation theory in B3LYP, for the relaxed crystal."], "values": {"electronic_permittivity": 3.13, "static_permittivity": 15.9, "refractive_index": 1.769, "birefringence": 0.076, "lowest_optical_vibration_at_Γ_in_cm⁻¹": 144, "highest_vibration_at_Γ_without_the_longitudinal_shift_in_cm⁻¹": 904, "highest_vibration_at_Γ_with_the_longitudinal_shift_in_cm⁻¹": 904}, "structure": {"cell": {"a": 3.857, "c": 6.952}, "sites": [["Ba", "2a", 0, 0, 0], ["O", "4e", 0, 0, 0.3933]], "relaxed_in": "B3LYP", "starting_structure": "a measured one from the Crystallography Open Database"}, "notes_on_the_results": {"notes": ["Electronic permittivity ε∞, with the ions held: 3.04 in the plane of a and b and 3.31 along c, with a mean of 3.13. Well below the gap and above the vibrations, the mean gives a refractive index of 1.769, and the birefringence is 0.076, with the higher index for a field along c.", "Born charges in e, as means over directions: Ba +2.80, O −1.40.", "Static permittivity, with the ions free and the cell held: 16.2 in the plane of a and b and 15.5 along c, with a mean of 15.9. Of the 12.8 that the ions add to the mean, 8.75 comes from the vibration at 150 cm⁻¹ (kinetic energy 81% O and 19% Ba) and 4.06 from that at 148 cm⁻¹ (81% O and 19% Ba). The polar vibrations' mean frequency, weighted by what each adds and taken over inverse squares, is 150 cm⁻¹.", "Optical vibrations at Γ, without the longitudinal shift, in cm⁻¹: 144 (×2), 148*, 150* (×2), 904. Those marked * are infrared-active. The lowest one's kinetic energy is 100% O, and the highest one's 100% O. With the field that a long polar wave brings, the polar vibrations reach 347 cm⁻¹ at most, so the highest frequency is still the 904 of one that isn't polar."]}, "run_times": {"this_calculation": ["Our DFT code, B3LYP DFPT Γ-point phonons with their ground state (3 atoms, 7×7×7 k-mesh): 63 s on 16 vCPUs (AMD EPYC).", "Our DFT code, B3LYP single point (3 atoms, 75 k-points): 6 s on 16 vCPUs (AMD EPYC).", "Our DFT code, B3LYP DFPT permittivity and Born charges with their ground state (3 atoms, 75 k-points): 74 s on 16 vCPUs (Intel Xeon).", "Together these used 38 vCPU-minutes."]}}